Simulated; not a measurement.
{"formula": "Y8SnAs3Te4", "space_group": "R-3m", "property": "orbital make-up of the electronic states", "method": {"name": "r²SCAN+rVV10, with Löwdin's projections of the states", "program": "our DFT code", "known_error": "In our tests on 61 crystals, our DFT code and VASP agreed within 0.05 eV on a centre and 1 point on a share nine times in ten, but another choice of orbitals often changes a share by 10 to 60% of itself, and typically moves a centre by 0.1 eV, or by 0.3 for an early metal's d and 0.7 for a metal's p."}, "notes": ["Our DFT code projects the states on free atoms' orbitals, made orthogonal by Löwdin's method, and our own script averages over energy, so counts and shares are approximate.", "A shell's centre is the mean energy of the middle 80% of its filled states, over all its element's atoms, and its marks are the means around their 10% and 90% points. Its count includes its share of the bonds, so a formally empty shell has one too.", "Energies are from the Fermi level, and states are counted down to −17 eV. A shell may have gaps between its marks, so its centre is a mean and needn't be a level. Weight in a distant band can pull a mark far out, and the centre too.", "Densities of states are of both spins, and are converged to about 5%, except beside narrow peaks and in dips. Those at the Fermi level are averaged over about 0.1 eV, so beside a steep edge they take in its tail.", "The rest of the states lies in shells that aren't named, such as most elements' outer s, or in no orbital, as between the atoms. Most metals' empty p shells aren't projected on, so their neighbours' counts and shares take in part of that weight.", "The d shell of Y is wide enough to take in part of the neighbours' states, so its weight in the filled states and at the Fermi level can be too high.", "These states are calculated without spin–orbit coupling, which would split Sn 5p and Te 5p."], "values": {"filled_shells": {"Y 4d": {"electrons_per_atom": 2.1, "centre_eV": null, "lower_mark_eV": null, "upper_mark_eV": -0.6}, "Sn 5s": {"electrons_per_atom": 1.3, "centre_eV": -7.73, "lower_mark_eV": -7.8, "upper_mark_eV": -6.2}, "Sn 5p": {"electrons_per_atom": 3.2, "centre_eV": -1.94, "lower_mark_eV": -4.0, "upper_mark_eV": -1.3}, "As 4s": {"electrons_per_atom": 1.5, "centre_eV": -11.35, "lower_mark_eV": -11.5, "upper_mark_eV": -11.0}, "As 4p": {"electrons_per_atom": 4.0, "centre_eV": -3.28, "lower_mark_eV": -4.6, "upper_mark_eV": -2.5}, "Te 5s": {"electrons_per_atom": 1.6, "centre_eV": -12.51, "lower_mark_eV": -12.9, "upper_mark_eV": -12.0}, "Te 5p": {"electrons_per_atom": 4.6, "centre_eV": -4.16, "lower_mark_eV": -5.3, "upper_mark_eV": -2.8}}, "states_at_the_fermi_level_per_eV_per_atom": 0.36, "mean_states_per_eV_per_atom_in_ranges_from_the_fermi_level": {"−1.5 to 0 eV": 0.19, "−0.3 to 0 eV": 0.3, "0 to 0.3 eV": 0.38, "0 to 1.5 eV": 0.52}, "shares_at_the_fermi_level_percent": {"Y 4d": 83, "Te 5p": 5, "As 4p": 3, "Sn 5p": 2, "the rest": 5}, "states_at_the_fermi_level_per_eV_per_atom_of_its_element": {"Y 4d": 0.6, "Sn 5s": 0.003, "Sn 5p": 0.13, "As 4s": 0.004, "As 4p": 0.065, "Te 5s": 0.004, "Te 5p": 0.079}}, "structure": {"cell": {"a": 8.482, "c": 21.121}, "sites": [["Y", "6c", 0, 0, 0.2602], ["Y", "18h", 0.163, 0.837, 0.5917], ["Sn", "3a", 0, 0, 0], ["As", "9e", 0.5, 0, 0], ["Te", "3b", 0, 0, 0.5], ["Te", "9d", 0.5, 0, 0.5]], "relaxed_in": "r²SCAN+rVV10", "starting_structure": "a calculated one from the Alexandria database"}, "ground_state": {"method": "r²SCAN+rVV10", "program": "our DFT code", "energy_above_hull_meV_per_atom": 18, "magnetic_order": "none"}, "notes_on_the_results": {"notes": ["Part of Y 4d lies far down, among the s bands, which pull its lower mark down to −8.8 eV, and can pull its centre too, which comes out at −3.26 eV, so neither is given as a value.", "Within 1.5 eV of the Fermi level the density of states, per eV and atom and averaged over about 0.1 eV, is highest (0.82) at the upper end of that range. Within 1.5 eV of the Fermi level it is lowest (0.052) at −1.00 eV."]}, "run_times": {"this_property": ["Our DFT code, r²SCAN+rVV10 single point with density of states (16 atoms, 5×5×5 k-mesh, 10×10×10 k-mesh for the density of states): 48 s on 16 vCPUs (AMD EPYC)."]}}